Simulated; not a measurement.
{"material": "amorphous Al₅₄Hf₄₆ oxynitride with 14% N", "family": "amorphous high-κ oxides", "design": {"base": "Hf", "second": "Al", "second_percent": 54, "third": null, "third_percent": 0, "fourth": null, "fourth_percent": 0, "nitrogen": 14}, "nominal_atomic_percent": {"Al": 20.64, "Hf": 17.58, "N": 8.65, "O": 53.14}, "method": "The learned potential PET-MAD-S 1.6 cooled 6 melts of about 100 atoms (starting temperature 4100 to 4500 K) at 90 to 99 K/ps, with its pressure corrected to DFT's, to 45% of their starting temperature, and then to 300 K in a few ps. r²SCAN+rVV10 then relaxed each glass's atoms and volume at 0 K. Springs kept the hot anions from pairing. So fast a quench leaves more disorder than a real glass has, and the composition may really crystallise or unmix. VASP then calculated the cells in r²SCAN+rVV10 at one k-point, without spin. A cell counts as relaxed if no force is over 0.15 eV/Å. A learned potential proposes how the ions follow a strain or a field, and directions in which it slides are pinned. That can leave one cell's modulus a fifth too high. The moduli are Voigt's averages, an upper bound. Neighbours are counted within 1.32 times the cation's usual distance to its three nearest anions, and their means are over the cations. The mean bond length averages each kind of bond's median. The formation energy is from the elements' crystals and molecules, whose runs had their own cutoff and k-meshes, with no correction. The electrons' responses are plain r²SCAN's. The spectrum is of independent electrons on a finer mesh, with the empty bands raised by HSE06's shift. Tauc's line is fitted where α is 30,000 to 200,000 per cm, and no gap is given where it ends well below the cells' lowest transitions. The index is at 633 nm, from ε∞ in a finite field, with that spectrum's dispersion.", "check_against_measurements": {"summary": "Against measurements on dense films and bulk glasses of oxides and oxynitrides, this method's mean error, and its root-mean-square error in a change, were: density 1% low and 5% (45 cases); Young's modulus 18% low and 21% (29 cases); index 1% high and 3% (34 cases); dielectric constant κ 3% low and 37% (76 cases); Tauc gap 13% low and 23% (31 cases, and 1 with no value). Over amorphous materials of all sorts, they were 1% high and 2% for 50 bond lengths, and 1% high and 13% for 53 coordination numbers. No formation energy or thermal conductivity was compared.", "properties": {"density": {"bar": "met", "least_change_taken_as_resolved": "12%"}, "Young's modulus": {"bar": "missed, with an error in a change of 21% (23% among films), against a bar of 11% and 64% for predicting no change", "least_change_taken_as_resolved": "26%"}, "refractive index": {"bar": "missed, with an error in a change of 4.1% among films, against a bar of 3.5% and 19% for predicting no change", "least_change_taken_as_resolved": "7%"}, "dielectric constant κ": {"bar": "missed, with an error in a change of 37% (45% among films), against a bar of 15% and 90% for predicting no change", "least_change_taken_as_resolved": "57%"}, "Tauc gap": {"bar": "missed, with an error in a change of 23%, against a bar of 9% and 39% for predicting no change", "least_change_taken_as_resolved": "26%"}, "mean bond length": {"bar": "missed, with an error in a change of 2.7% among films, against a bar of 2% and 22% for predicting no change", "least_change_taken_as_resolved": "4%"}, "mean coordination number": {"bar": "missed, with an error in a change of 13% (15% among films), against a bar of 10% and 69% for predicting no change", "least_change_taken_as_resolved": "17%"}}}, "density_g_per_cm3": {"mean": 6.67, "standard_error": 0.047, "cells": 6}, "youngs_modulus_gpa": {"mean": 164.706, "standard_error": 6.72, "cells": 6}, "refractive_index": {"mean": 1.992, "standard_error": 0.003, "cells": 4}, "static_dielectric_constant": {"mean": 14.804, "standard_error": 0.232, "cells": 4}, "tauc_gap_ev": {"mean": 4.535, "standard_error": 0.102, "cells": 4}, "mean_coordination": {"mean": 5.3, "standard_error": 0.038, "cells": 6}, "mean_bond_length_angstrom": {"mean": 1.982, "standard_error": 0.003, "cells": 6}, "formation_energy_ev_per_atom": {"mean": -3.161, "standard_error": 0.004, "cells": 6}, "reuss_lower_bound_on_youngs_modulus_gpa": 149.373, "neighbours": {"Al": {"N": {"number": 0.774, "median_distance_angstrom": 1.874}, "O": {"number": 3.718, "median_distance_angstrom": 1.807}}, "Hf": {"N": {"number": 1.009, "median_distance_angstrom": 2.164}, "O": {"number": 5.236, "median_distance_angstrom": 2.111}}, "N": {"Al": {"number": 1.846, "median_distance_angstrom": 1.874}, "Hf": {"number": 2.058, "median_distance_angstrom": 2.164}}, "O": {"Al": {"number": 1.441, "median_distance_angstrom": 1.807}, "Hf": {"number": 1.734, "median_distance_angstrom": 2.111}}}, "spectrum": {"note": "Near and below the gap it includes the defect states that so fast a quench leaves.", "photon_energy_ev": [3.5, 4.0, 4.5, 5.0, 5.5, 6.0, 6.5, 7.0, 7.5], "epsilon_2": [0.0, 0.0, 0.002, 0.136, 0.612, 1.137, 2.011, 2.7, 3.382]}, "notes_on_the_results": {"remarks": ["HSE06's highest filled and lowest empty levels at Γ, which may be a defect's, lie 4.69, 4.71, 4.60, 4.57 eV apart in the cells. It puts the six levels on each side of the gap 0.98 eV further apart, on average, than r²SCAN does.", "Tauc's line is fitted to the cells' mean r²SCAN spectrum of independent electrons, raised by that much, where α is 30,000 to 200,000 cm⁻¹. α first reaches 10,000 cm⁻¹ at 4.95 eV and 100,000 cm⁻¹ at 5.70 eV.", "The cells' own indices are 1.997, 1.996, 1.988, 1.987, and those cells' mean density is 6.733 g/cm³."]}, "run_times": ["melt and quench on the learned potential PET-MAD-S 1.6 (with VASP's single points, to correct its pressure), 6 runs (97 to 102 atoms): 4,906 to 5,491 s each on 4 vCPUs (AMD EPYC).", "r²SCAN+rVV10 relaxation in VASP, 6 runs (97 to 102 atoms): 179 to 597 s each on 16 vCPUs (AMD EPYC, Intel Xeon).", "r²SCAN response to a field in VASP, 4 runs (97 to 102 atoms): 726 to 1,100 s each on 16 vCPUs (AMD EPYC, Intel Xeon).", "r²SCAN+rVV10 force constants in VASP, 4 runs (97 to 102 atoms): 392 to 576 s each on 16 vCPUs (AMD EPYC).", "r²SCAN+rVV10 elastic constants in VASP, 6 runs (97 to 102 atoms): 635 to 1,120 s each on 16 vCPUs (AMD EPYC).", "HSE06 levels in VASP, 4 runs (97 to 102 atoms): 131 to 194 s each on 16 vCPUs (AMD EPYC, Intel Xeon).", "r²SCAN optical spectrum in VASP, 4 runs (97 to 102 atoms): 330 to 740 s each on 16 vCPUs (AMD EPYC, Intel Xeon)."]}